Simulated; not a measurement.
{"formula": "Al2Se5", "space_group": "I4/m", "property": "relaxed structure and formation energy", "method": {"name": "r²SCAN+rVV10", "program": "dft"}, "notes": ["A learned potential took the relaxation's first steps, and DFT finished it. No distortion of lower symmetry was looked for, except any that an order of spins or orbitals brings, so the crystal may be unstable against one.", "The hull is built from a list of measured and predicted phases of these elements, in the same method. Most of those were relaxed by a learned potential and then loosely by DFT, which in a few left the potential's cell as it was.", "A label such as Se1 counts that element's sites, in the structure's order.", "The formation energy is relative to fcc Al and trigonal Se.", "The gap in r²SCAN+rVV10 is typically 20 to 30% too narrow, by our tests."], "structure": {"cell": {"a": 7.3, "c": 6.389}, "sites": [["Al", "4d", 0, 0.5, 0.25], ["Se", "2a", 0, 0, 0], ["Se", "8h", 0.1728, 0.3223, 0]], "relaxed_in": "r²SCAN+rVV10", "before_relaxation": {"source": "a guess, made by putting other elements into a known structure and scaling its cell", "space_group": "I4/m", "cell": {"a": 7.635, "c": 6.494}, "sites": [["Al", "4d", 0, 0.5, 0.25], ["Se", "2a", 0, 0, 0], ["Se", "8h", 0.1782, 0.3285, 0]]}}, "values": {"formation_energy_eV_per_atom": -0.661, "energy_above_hull_meV_per_atom": 51, "cohesive_energy_eV_per_atom": 3.66, "band_gap_eV": 1.92, "gap_is_direct": false, "least_direct_gap_eV": 2.12, "density_g_per_cm3": 4.38, "volume_Å3_per_atom": 24.32, "magnetic_order": "none", "dimensions_of_bonding": 3, "is_polar": false, "nearest_neighbours_Å": {"Al–Se": 2.41, "Se–Se": 2.67}, "neighbours": {"Al": "4 Se at 2.41 Å [AlSe₄ tetrahedron, angles 97 to 116°]", "Se1": "4 Se at 2.67 Å", "Se2": "2 Al at 2.41 Å (83° apart) and 1 Se at 2.67 Å"}, "shortest_distances_of_other_pairs_Å": {"Al–Al": 3.19}, "lowest_mixture_of_other_formulas": [{"formula": "Al2Se3", "space_group": "Pnma", "share_of_atoms": 0.714, "formation_energy_eV_per_atom": -0.996, "structure_is_by_analogy": true}, {"formula": "Se", "share_of_atoms": 0.286}], "energy_above_that_mixture_meV_per_atom": 51}, "notes_on_the_results": {"notes": ["Through its 4 Se, Al shares edges with 2 Al.", "Another structure of this formula, one built by analogy with a form of Al₂Te₅, in space group C2/m, lies 15 meV per atom below the crystal. That structure has a formation energy of −0.676 eV per atom and 24.9 Å³ per atom, and is listed with 7 atoms in its primitive cell. On its own mesh of k-points, that structure's gap is 1.6 eV in r²SCAN+rVV10.", "The Al₂Se₃ in the mixture lies 5 meV per atom below a measured form, which is in space group Cc (COD 2310488).", "No moments survive from a start with parallel spins.", "The band gap is indirect, from a point near k = (0.27, 0.13, 0.2) to a point near k = (0.85, 0.08, 0). The least direct gap lies at a point near k = (0.26, 0.13, 0.08). Here k is in the reciprocal axes of the conventional cell."], "on_the_method": {"known_error": "On compounds with a large volume per atom in our tests, it missed measured formation enthalpies by 0.06 eV per atom and volumes by 1.7% on average. Its competing phases and elements may have used any of our builds. Put on one zero, their energies agreed within 0.13 meV per atom in nine of ten, but about one magnetic run in fifty ended in another state."}}, "run_times": {"relaxation_and_ground_state": ["The learned potential PET-MAD, first guess at the structure, which DFT may not use (7 atoms): 15 s on 4 vCPUs (AMD EPYC).", "r²SCAN+rVV10 single point, 2 runs (7 atoms): 6 s (45 k-points, spin-polarised) and 9 s (6×6×6 k-mesh) on 4 vCPUs (AMD EPYC).", "r²SCAN+rVV10 relaxation (7 atoms, 45 k-points, 6 steps): 10 s on 4 vCPUs (AMD EPYC).", "r²SCAN+rVV10 single point with band energies, 4 runs (7 atoms, 4×4×4 k-mesh): from 9 s (bands at 38 k-points) to 10 s (bands at 45 k-points) on 4 vCPUs (AMD EPYC), summing to 39 s.", "Together these used 5.3 vCPU-minutes."]}}